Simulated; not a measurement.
{"formula": "Pd6Sn2Ge", "space_group": "P-62m", "property": "electric field gradients and quadrupole couplings", "method": {"name": "r²SCAN", "program": "our DFT code", "known_error": "In our tests on 74 crystals, 83 quadrupole couplings of various elements lay typically 10% from the measured ones, and within 25% four times in five, though small ones can be far off."}, "notes": ["The gradients are for atoms at rest. Vzz is the tensor's principal value of largest size. A coupling is the size of eQVzz/h, for the isotope's tabulated quadrupole moment Q (Stone, IAEA, INDC(NDS)-0833, 2021). A site's number counts its element's sites in the structure's order.", "Spin–orbit coupling is left out, which can move the gradients at and beside Sn. In our tests it moved some heavy elements' by next to nothing, and Bi's in Bi₂Se₃ by over half."], "caution": "Some of these results are doubtful; see the notes after them.", "values": {"sites": {"Pd1": {"Vzz_1e21_V_per_m2": 3.13, "asymmetry": 0.86, "isotope": "105Pd", "quadrupole_coupling_size_MHz": 49.9, "highest_NQR_line_MHz": 13.5}, "Pd2": {"Vzz_1e21_V_per_m2": -2.49, "asymmetry": 0.86, "isotope": "105Pd", "quadrupole_coupling_size_MHz": 39.7, "highest_NQR_line_MHz": 10.7}, "Sn": {"Vzz_1e21_V_per_m2": 12.1, "asymmetry": 0.0}, "Ge": {"Vzz_1e21_V_per_m2": -0.84, "asymmetry": 0.0, "Vzz_axis": "along c", "isotope": "73Ge", "quadrupole_coupling_size_MHz": 4.0, "highest_NQR_line_MHz": 0.666}}}, "structure": {"cell": {"a": 7.009, "c": 3.472}, "sites": [["Pd", "3f", 0.2553, 0, 0], ["Pd", "3g", 0.6155, 0, 0.5], ["Sn", "2c", "1/3", "2/3", 0], ["Ge", "1b", 0, 0, 0.5]], "relaxed_in": "r²SCAN", "starting_structure": "a calculated one from the Open Quantum Materials Database"}, "ground_state": {"method": "r²SCAN", "program": "our DFT code", "energy_above_hull_meV_per_atom": 0, "magnetic_order": "none"}, "notes_on_the_results": {"notes": ["By Löwdin's projections, Ge's p orbital along the axis of Vzz holds 0.90 electrons, and the two across it 0.97 each on average. These counts move charge from anions to cations, so they compare only between sites with like neighbours, and to about 0.03 electron. In our tests an imbalance of under 0.2 electron followed the gradient poorly.", "The gradient at Pd1 and Pd2 is what is left of large parts that cancel. In our repeats of gradients over 0.3 × 10²¹ V/m² that passed our other checks, our DFT code's and VASP's sizes differed by over a quarter at 3 of 36 sites of Pd and 12 of 55 of Pt.", "At Pd1, Pd2 and Sn, a coarser mesh of k-points may change the gradient by up to a quarter, or by 0.04 × 10²¹ V/m² where it is small.", "Where the asymmetry is near 1, Vzz's sign and axis say little."]}, "run_times": {"this_property": ["Our DFT code, r²SCAN single point with electric field gradients (9 atoms, 3,456 k-points): 21 s on 16 vCPUs (AMD EPYC).", "Our DFT code, r²SCAN single point with electric field gradients (9 atoms, 1,458 k-points): 46 s on 4 vCPUs (AMD EPYC).", "Our DFT code, r²SCAN single point (9 atoms, 686 k-points): 39 s on 4 vCPUs (AMD EPYC).", "Together these used 11 vCPU-minutes."]}}